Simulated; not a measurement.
{"formula": "LaSbP2", "space_group": "Cm", "property": "band gap", "method": {"name": "HSE06, without phonons or spin–orbit coupling, but for the values that name the coupling", "program": "dft", "known_error": "In our tests HSE06 closed several narrow gaps, of up to 0.3 eV, and an optical one of 0.75 eV. A zero can also be false where the real crystal has a lower symmetry."}, "caution": "The crystal's structure or ground state is in some doubt; see the notes after the results.", "structure": {"cell": {"a": 11.361, "b": 3.999, "c": 4.36, "beta": 91.62}, "sites": [["La", "2a", 0, 0, 0], ["Sb", "2a", 0.237, 0, 0.5487], ["P", "2a", 0.4525, 0, 0.4979], ["P", "2a", 0.721, 0, 0.9509]], "relaxed_in": "r²SCAN", "starting_structure": "a calculated one from the Alexandria database"}, "values": {"band_gap_eV": 0.0, "band_gap_with_spin_orbit_eV": 0.0}, "ground_state": {"method": "r²SCAN", "program": "dft", "energy_above_hull_meV_per_atom": 86, "band_gap_eV": 0.0, "band_gap_with_spin_orbit_eV": 0.0, "magnetic_order": "none"}, "notes_on_the_results": {"notes": ["The valence and conduction bands overlap, by at least 0.11 eV.", "When HSE06 is made self-consistent with spin–orbit coupling, any gap is still under 0.05 eV.", "The remaining notes are on the crystal's structure and ground state.", "The ground state's bands, in r²SCAN, touch or overlap only slightly, and that functional can close a real gap."]}, "run_times": {"this_property": ["HSE06 single point with band energies (4 atoms, 162 k-points, bands at 8 k-points): 13 s on 16 vCPUs (AMD EPYC).", "HSE06+SOC single point with band energies (4 atoms, 162 k-points, bands at 2 k-points): 84 s on 16 vCPUs (Intel Xeon).", "Together these used 26 vCPU-minutes."]}}